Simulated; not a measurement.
{"formula": "CuInS2", "space_group": "P-4m2", "property": "point defect", "of": {"defect": "interstitial In"}, "method": {"name": "r²SCAN supercell at one k-point, searched from several starting structures in PBEsol, corrected for its size, and set against HSE06's band edges, with the energies of the states that are stable or nearly so from a larger supercell of 96 atoms", "program": "VASP 6.6.1, with our DFT code for the band edges and the permittivity, and pydefect 0.10.1 for the correction", "known_error": "This sort of defect wasn't checked systematically, but donors' levels deeper than 0.1 eV were 0.4 eV from measured ones on average, and anion vacancies' 0.6 eV; formation energies were 0.5 eV off for Schottky and Frenkel pairs, nearly all in halides, and a like calculation of neutral oxygen vacancies was 0.8 eV off; those tests had no larger supercell."}, "notes": ["Charges from +3 to +1 were calculated, in a supercell of 48 atoms whose images lie 10.4 Å apart. There, at one mean-value k-point, away from Γ, VASP relaxed 16 defect structures with PBEsol, and then, with r²SCAN, the best at each charge that the defect held. A relaxation stops, often at its first step in the second functional, once it is predicted to gain under 4 meV more in the first or 8 meV in the second, and that gain is counted. One that runs out of steps may have up to 50 meV left. The size correction (after Kumagai and Oba) uses a static permittivity of 11.7 to 12.3 by axis. Across a direct gap of only 0.32 eV that permittivity may be too large, and so the correction too small.", "The remaining notes are on the crystal's structure and ground state.", "r²SCAN puts Cu's and Ag's filled d levels too high, so such a compound's gap is typically 0.6 to 1.1 eV too narrow, and can close."], "caution": "Some of these results are doubtful; see the notes after them.", "values": {"host_band_gap_eV": 1.12, "stable_charges": [3, 2, 1, 0], "further_charges_may_be_stable": true, "transition_levels": [{"charges": "+3/+2", "above_valence_band_eV": 0.07, "below_conduction_band_eV": 1.05}, {"charges": "+2/+1", "above_valence_band_eV": 0.29, "below_conduction_band_eV": 0.84}, {"charges": "+1/0", "above_valence_band_eV": 1.11, "below_conduction_band_eV": 0.01, "kind": "shallow donor"}], "formation_energy_with_fermi_level_at_valence_band_top_eV": {"+3": 1.65, "+2": 1.73, "+1": 2.01, "0": 3.13}, "formation_energy_with_fermi_level_in_mid_gap_eV": 2.58, "growth_for_these_energies": {"favours_the_defect": "most", "chemical_potentials_from_elements_at_0_K_eV": {"In": -0.25}, "in_equilibrium_with": ["elemental Cu", "solid InS from the Materials Project"]}, "opposite_growth": {"chemical_potentials_from_elements_at_0_K_eV": {"In": -1.84}, "in_equilibrium_with": ["solid Cu₂InS₃ from Alexandria", "solid CuIn₅S₈ from the Materials Project"], "adds_to_formation_energy_eV": 1.59}, "unpaired_electrons": {"+3": 0, "+2": 1, "+1": 0}, "capture_of_a_carrier": {"charge_before": 2, "captures": "electron", "zero_phonon_line_eV": 0.84, "relaxation_energy_eV": 0.26, "mean_phonon_energy_meV": 32, "huang_rhys_factor": 8.3, "classical_barrier_to_nonradiative_capture_eV": 0.31, "emission_peak_if_radiative_eV": 0.57, "emission_width_at_300_K_eV": 0.29}}, "structure": {"cell": {"a": 3.932, "c": 5.49}, "sites": [["Cu", "1a", 0, 0, 0], ["In", "1c", 0.5, 0.5, 0.5], ["S", "2g", 0, 0.5, 0.2222]], "relaxed_in": "r²SCAN", "starting_structure": "a calculated one from the Open Quantum Materials Database"}, "ground_state": {"method": "r²SCAN", "program": "our DFT code", "energy_above_hull_meV_per_atom": 0, "magnetic_order": "none"}, "notes_on_the_results": {"notes": ["Aligned by the mean electrostatic potential, HSE06's valence-band top lies 0.68 eV below r²SCAN's, and its conduction-band bottom 0.10 eV above r²SCAN's, whose gap is 0.34 eV with the supercell's settings. Unless it is said below, a deep level stays put while those edges move, so its depth changes by that edge's shift.", "With r²SCAN, VASP also relaxed the states that are stable or nearly so in a larger supercell, of 96 atoms whose images lie 13.5 Å apart, and corrected them likewise. That changed their energies by −0.12 eV at +3, +0.01 eV at +2 and 0.00 eV at +1. The results include those changes, while the structures, the relaxation that follows a capture and any other state's energy are the first cell's. Counting from the valence-band top, the first cell alone gave (+2/+1) at 0.29 eV; (+1/0) shallow, about 0.011 eV from the conduction-band bottom by a hydrogen-like model. A still larger cell might move (+3/+2) by up to as much again, either way.", "The level (+1/0) is shallow: no supercell had that charge, and a hydrogen-like model with a calculated band mass of 0.12 free-electron masses binds it by roughly 0.011 eV.", "At a charge of +3, it has 4 S at 2.46 to 2.60 Å and 2 Cu at 2.82 to 2.93 Å. At a charge of +2, with one unpaired electron, it has 1 S at 2.40 Å and 2 Cu at 2.55 to 2.62 Å, and one S atom has moved 0.9 Å away from it. At a charge of +1, it has 1 S at 2.46 Å and 2 Cu at 2.61 to 2.68 Å, and one S atom has moved 1.0 Å away from it.", "From its element at 0 K, whatever else that would form, it costs 0.25 eV less.", "At a charge of +2 the defect can capture an electron from the conduction-band bottom, which frees 0.84 eV. The atoms then move, by 3.0 amu^½ Å in mass-weighted distance, and give 0.26 eV to phonons, so the emission peaks at 0.57 eV. Of that relaxation, 0.04 eV is the correction for the cell's size, mostly for the ions' polarisation beyond it. The motion and its forces are only those within the cell. By the forces that set off that motion, the phonons' mean energy is 32 meV, and so the Huang–Rhys factor is 8.3. That makes the band 0.21 eV wide at half its height in the cold, and 0.29 eV at 300 K. The two states' parabolas cross 0.31 eV up, which is the classical barrier to capture without light. Any error in HSE06's gap passes into these energies. Stiff modes rule the phonons' mean energy, so the Huang–Rhys factor is a lower bound. In our tests in GaN, this method's emission peaks were 0.15 to 0.9 eV too low.", "No run was made at a charge of 0, so a deeper state there isn't ruled out. No run was made at a negative charge, since the search stops where PBEsol shows no level of the defect's own for more electrons, so such a state isn't ruled out. That near the valence-band top, and at so high a charge, (+3/+2) and (+2/+1) may not lie in the gap at all, given the error of the correction for the cell's size.", "The size correction reaches 2.2 eV in the first supercell, so the energy at a charge of +3 is less sure. The level (+3/+2) lies inside r²SCAN's own valence band, and would leave the gap if it moved with that edge to HSE06's. The level (+2/+1) lies inside r²SCAN's own valence band, and would leave the gap if it moved with that edge to HSE06's. The charge +2 is stable by only 0.11 eV, which is within this method's error, so it may not be stable at all. Each charge's spin was chosen at a k-point that splits degenerate levels, and in PBEsol unless another came close there, so a higher one may be the true one. Only its likeliest places were calculated, so a lower one may have been missed. Only the nearest neighbours are listed, so longer bonds may be left out.", "Another form of this crystal is 1 meV per atom lower, so this one may be unstable to a distortion that this supercell can't hold."]}, "run_times": {"this_property": ["Our DFT code, r²SCAN single point (4 atoms, 96 k-points): 11 s on 4 vCPUs (AMD EPYC 7R43).", "Our DFT code, HSE06 single point with band energies (4 atoms, 245 k-points, bands at 4 k-points): 37 s on 16 vCPUs (AMD EPYC).", "Our DFT code, r²SCAN single point with band energies (4 atoms, 216 k-points, bands at 4 k-points): 7 s on 4 vCPUs (AMD EPYC).", "Our DFT code, r²SCAN DFPT Γ-point phonons, permittivity and Born charges with their ground state (4 atoms, 490 k-points, 5,415-point k-mesh for the density and further k-points of its own for the field's response): 2.0 min on 4 vCPUs (Intel Xeon Platinum 8488C).", "pydefect, finite-size charge corrections, 24 runs: 2 to 4 s each on 4 vCPUs, summing to 54 s.", "Its runs, timed or not, include those on the perfect crystal, and any on an element, but not those behind its hull of competing phases."]}}